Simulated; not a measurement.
{"formula": "BaAuSnGe2", "space_group": "I4mm", "property": "electric field gradients and quadrupole couplings", "method": {"name": "r²SCAN", "program": "dft", "known_error": "In our tests on 74 crystals, 83 quadrupole couplings of various elements lay typically 10% from the measured ones, and within 25% four times in five, though small ones can be far off."}, "notes": ["Spin–orbit coupling is left out, which can move the gradients at and beside Au and Sn. In our tests it moved some heavy elements' by next to nothing, and Bi's in Bi₂Se₃ by over half."], "caution": "Some of these results are doubtful; see the notes after them.", "structure": {"cell": {"a": 4.828, "c": 10.641}, "sites": [["Ba", "2a", 0, 0, 0], ["Au", "2a", 0, 0, 0.3533], ["Sn", "2a", 0, 0, 0.6146], ["Ge", "4b", 0, 0.5, 0.2534]], "relaxed_in": "r²SCAN", "starting_structure": "a calculated one from the Open Quantum Materials Database"}, "values": {"sites": null}, "ground_state": {"method": "r²SCAN", "program": "dft", "energy_above_hull_meV_per_atom": 37, "magnetic_order": "none"}, "notes_on_the_results": {"notes": ["The gradients are for atoms at rest. Vzz is the tensor's principal value of largest size, in 10²¹ V/m², and η its asymmetry. C_Q is the size of eQVzz/h, for ¹⁹⁷Au, which has spin 3/2 and Q = +547 mb (Stone, IAEA, INDC(NDS)-0833, 2021). None is given as a value, since a gradient at Au didn't settle.", "The gradient at Au didn't settle, since its Vzz of about +0.07 changes by 0.29 on a coarser mesh of k-points.", "Vzz at other sites: Ba +1.13, Sn −6.25, Ge −7.65.", "At another element's site that isn't called unsure, a coarser mesh of k-points may change the gradient by up to a quarter, or by 0.04 × 10²¹ V/m² where it is small."]}, "run_times": {"this_property": ["r²SCAN single point with electric field gradients, 2 runs (5 atoms, 800 eV cutoff): 74 s (1,600 k-points) and 2.0 min (3,200 k-points) on 4 vCPUs (AMD EPYC)."]}}